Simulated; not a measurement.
{"formula": "TaPd2Pt", "space_group": "I4/mmm", "property": "Bader charges", "method": {"name": "r²SCAN, with Bader's analysis of the density", "program": "our DFT code", "known_error": "In our tests on over 100 crystals, our DFT code's and VASP's mean charges of an element differed by 0.01 e in the median, and by about 0.3 e at most, in perchlorates, where our DFT code's match a calculation with all the electrons."}, "notes": ["A Bader charge is not an oxidation state: in a salt it's usually smaller, and in an alloy it also counts how the atoms share the space.", "Our own script averages the atoms' charges, and gives any maximum of the density on a bond between two like atoms of a non-metal or metalloid to those atoms.", "Electrons between the atoms, as in an electride, count as an atom's unless the density has a maximum there.", "The values leave out spin–orbit coupling."], "structure": {"cell": {"a": 3.885, "c": 8.128}, "sites": [["Ta", "2a", 0, 0, 0], ["Pd", "4d", 0, 0.5, 0.25], ["Pt", "2b", 0, 0, 0.5]], "relaxed_in": "r²SCAN", "starting_structure": "a calculated one, made by putting other elements into a structure from the Materials Project or the Crystallography Open Database and relaxing it with the learned potential PET-OMat"}, "values": {"mean_charges_e": {"Ta": 1.68, "Pd": -0.4, "Pt": -0.89}, "mean_basin_volumes_Å3": {"Ta": 12.6, "Pd": 15.3, "Pt": 18.1}}, "ground_state": {"method": "r²SCAN", "program": "our DFT code", "energy_above_hull_meV_per_atom": 26, "magnetic_order": "none"}, "notes_on_the_results": {"notes": ["The remaining notes are on the crystal's structure and ground state.", "The crystal lies 26 meV per atom above another structure of this formula, one built by analogy with a form of TaNi₂Pt, in space group I-4m2."]}, "run_times": {"this_property": ["Our DFT code, r²SCAN single point with Bader charges (4 atoms, 3,456 k-points): 19 s on 4 vCPUs (AMD EPYC)."]}}